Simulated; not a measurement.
{"formula": "Nb5ZnSn3", "space_group": "P6_3/mcm", "property": "relaxed structure and formation energy", "method": {"name": "r²SCAN", "program": "dft", "known_error": "On alloys and other crystals with few anions or none in our tests, it missed measured formation enthalpies by 0.05 eV per atom and volumes by 1.5% on average. Its competing phases and elements may have used any of our builds. Put on one zero, their energies agreed within 0.13 meV per atom in nine of ten, but about one magnetic run in fifty ended in another state."}, "notes": ["A learned potential took the relaxation's first steps, and DFT finished it. No distortion of lower symmetry was looked for, except any that an order of spins or orbitals brings, so the crystal may be unstable against one.", "The values with spin–orbit coupling rest on a further run, with no atom moved. All the others leave it out.", "The hull is built from a list of measured and predicted phases of these elements, in the same method. Most of those were relaxed by a learned potential and then loosely by DFT, which in a few left the potential's cell as it was.", "In our tests the cohesive energies of 22 transition metals missed by 0.4 eV per atom on average, and a compound carries its elements' errors in proportion.", "The states at the Fermi level are averaged over about 0.1 eV.", "A label such as Nb1 counts that element's sites, in the structure's order.", "The formation energy is relative to bcc Nb, hcp Zn and grey Sn.", "Our list of phases has no other structure of this formula, so none was compared.", "r²SCAN puts grey tin, the reference for Sn, about 0.1 eV per atom too far below white tin, the metal (against the real difference in Mehl et al., arXiv:2010.07168). So a metal's formation energy can be about 0.1 eV too high for each Sn atom, as our fit to measured intermetallics also finds, with a wide scatter. That changes its energy above the hull only where elemental Sn is a competing phase."], "structure": {"cell": {"a": 8.304, "c": 5.582}, "sites": [["Nb", "4d", "1/3", "2/3", 0], ["Nb", "6g", 0.2697, 0, 0.25], ["Zn", "2b", 0, 0, 0], ["Sn", "6g", 0.6131, 0, 0.25]], "relaxed_in": "r²SCAN", "before_relaxation": {"source": "a guess, made by putting other elements into another crystal's structure, and relaxing or resizing it with learned potentials", "space_group": "P6_3/mcm", "cell": {"a": 8.337, "c": 5.57}, "sites": [["Nb", "4d", "1/3", "2/3", 0], ["Nb", "6g", 0.2707, 0, 0.25], ["Zn", "2b", 0, 0, 0], ["Sn", "6g", 0.613, 0, 0.25]]}}, "values": {"formation_energy_eV_per_atom": -0.21, "energy_above_hull_meV_per_atom": 0, "cohesive_energy_eV_per_atom": 5.03, "band_gap_eV": 0.0, "states_at_fermi_level_per_eV_per_atom": 0.63, "unenhanced_sommerfeld_coefficient_mJ_per_K2_per_mol_of_atoms": 1.48, "density_g_per_cm3": 8.83, "volume_Å3_per_atom": 18.52, "magnetic_order": "none", "formation_energy_with_spin_orbit_eV_per_atom": -0.212, "band_gap_with_spin_orbit_eV": 0.0, "states_at_fermi_level_with_spin_orbit_per_eV_per_atom": 0.61, "dimensions_of_bonding": 3, "is_polar": false, "nearest_neighbours_Å": {"Nb–Zn": 2.64, "Nb–Nb": 2.79, "Nb–Sn": 2.85}, "neighbours": {"Nb1": "8 Nb (2 at 2.79 and 6 at 3.37 Å) and 6 Sn at 2.93 Å", "Nb2": "2 Zn at 2.64 Å, 5 Sn (3 at 2.85 and 2 at 2.96 Å) and 8 Nb (4 at 3.37 and 4 at 3.58 Å)", "Zn": "6 Nb at 2.64 Å and 2 Zn at 2.79 Å", "Sn": "9 Nb (3 at 2.85, 4 at 2.93 and 2 at 2.96 Å) and 2 Sn at 3.36 Å"}, "shortest_distances_of_other_pairs_Å": {"Zn–Sn": 3.5}, "lowest_mixture_of_other_formulas": [{"formula": "Nb6Sn5", "space_group": "Immm", "share_of_atoms": 0.611, "formation_energy_eV_per_atom": -0.183, "structure_is_from": "the Materials Project"}, {"formula": "Nb3Sn", "space_group": "Pm-3n", "share_of_atoms": 0.222, "formation_energy_eV_per_atom": -0.226, "structure_is_from": "the Materials Project"}, {"formula": "NbZn2", "space_group": "P6_3/mmc", "share_of_atoms": 0.167, "formation_energy_eV_per_atom": -0.232, "structure_is_from": "the Materials Project"}], "energy_above_that_mixture_meV_per_atom": -9}, "notes_on_the_results": {"notes": ["The relaxed crystal is itself among the listed phases, one built by analogy with a form of Zr₅ZnSn₃.", "No lower state came from starting with parallel or opposed spins."]}, "run_times": {"relaxation_and_ground_state": ["The learned potential PET-MAD, first guess at the structure, which DFT may not use (18 atoms): 12 s on 4 vCPUs (AMD EPYC).", "r²SCAN single point, 5 runs (18 atoms): from 20 s (175 k-points, light settings) to 37 s (324 k-points) on 4 vCPUs (Intel Xeon), summing to 2.4 min.", "r²SCAN single point, 8 runs (spin-polarised, light settings): from 6 s (18 atoms, 175 k-points) to 59 s (36 atoms, 126 k-points) on 16 vCPUs, summing to 3.5 min.", "r²SCAN relaxation (18 atoms, 175 k-points, 5 steps): 7 s on 16 vCPUs (AMD EPYC).", "r²SCAN single point with band energies (18 atoms, 175 k-points, bands at 78 k-points): 8 s on 16 vCPUs (AMD EPYC).", "r²SCAN single point with density of states (18 atoms, 96 k-points, 768-point k-mesh for the density of states): 7 s on 16 vCPUs (AMD EPYC).", "r²SCAN+SOC single point with density of states (18 atoms, 96 k-points, 768-point k-mesh for the density of states): 26 s on 16 vCPUs (AMD EPYC).", "Together these used 78 vCPU-minutes."]}}